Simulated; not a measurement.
{"material": "AuCu₃ on F-terminated diamond(110)", "family": "contacts to diamond", "design": {"semiconductor": "diamond", "face": "(110)", "contact": "AuCu3", "termination": "F"}, "name": "AuCu₃ on F-terminated diamond(110)", "semiconductor": "diamond", "semiconductor_face": "(110)", "contact": "AuCu3", "contact_structure": "relaxed from COD 9013496", "contact_space_group": "Pm-3m", "spin": "none, so any magnetic order is left out", "terminating_element": "F", "segregated_element": null, "method": "Periodic cells of alternating semiconductor and contact, each with two interfaces and its own orientation of the contact, which takes the strain. The learned potential PET-MAD chose each cell's endings and arrangement. Our DFT code then relaxed all but the semiconductor's middle in r²SCAN (PAW, 480 eV). A barrier joins r²SCAN's Fermi level to the bulk's HSE06 band edges through the electrostatic potential in that middle, with spin–orbit coupling in the valence edge. It and the interface energy are means of the cell's two interfaces. The interface energy is against the bulk semiconductor and the strained contact, whose strain energy is the learned potential's, at the chemical potentials given, which are in the middle of any range that is left free, and against the pure element for any added atoms. That with no reservoir has each cell at the potentials that favour it least, of those that the two crystals allow. A relaxation has settled once its forces are under 0.12 eV/Å and the next step promises under 0.03 eV, or once they are under 0.35 eV/Å and two steps have gained under 0.03 eV.", "check_against_measurements": {"summary": "This method failed its comparison with measurements on such contacts. Against published hole barriers of 38 contacts on bare or terminated diamond, it was 0.62 eV off (root mean square), and 0.31 eV too high on average. The difference between two contacts or terminations was 0.66 eV off, which ties with the 0.67 eV of predicting none. Compounds and interface energies are unchecked. That comparison came before terminated faces were made to keep their order, and a rerun of most of those cases was no better. The calculated gap is 5.30 eV, against a measured 5.47 (as quoted by Baumann and Nemanich, Journal of Applied Physics 83, 2072, 1998). So these values are this method's, and aren't known to be a real contact's.", "properties": {}}, "notes": ["the interface energy includes the added atoms' binding, against their own gas or crystal, so it can be negative", "every interface is clean and at 0 K; the search lets the outer 3 to 4 Å of each crystal mix, which for a reactive metal can take up most or all of the contact, as that may be only 11 Å thick", "the search is short and can miss the lowest arrangement, and the barriers have no image lowering or band bending", "the k-mesh is shifted to leave out the zone's centre, so states at a band's very edge aren't sampled; a negative barrier means that the Fermi level lies in the band, and its size is rough", "VASP supplied the band edges' small steps from the k-mesh to the true extrema, and the spin–orbit shift", "each face has one terminating atom for each of its outer atoms, and the search favoured arrangements that keep that layer on it under the contact"], "electron_barrier_eV": 1.24, "hole_barrier_eV": 4.05, "hse06_band_gap_eV": 5.3, "interface_energy_J_per_m2": -3.58, "interface_energy_with_no_reservoir_J_per_m2": -3.55, "values_are": "means over the cells", "cells_without_a_result": 0, "barrier_standard_error_eV": 0.16, "barrier_standard_error_is": "from the 0.23 eV by which such a contact's cells usually scatter", "chemical_potentials_against_the_elements_eV": {"C": 0.0, "Au": -0.08, "Cu": -0.03}, "cells": [{"contact_face": "(100)", "contact_strains_percent": [1.1, -4.7], "area_angstrom2": 53.8, "formula": "C180Au16Cu40F24", "electron_barrier_eV": 1.2, "hole_barrier_eV": 4.1, "interface_energy_J_per_m2": -3.57, "k_mesh": [4, 4, 1], "largest_force_eV_per_angstrom": 0.255, "relaxation_settled": true, "thickest_mixed_layer_angstrom": 0.0, "contact_atoms": 56, "contact_atoms_over_3.6_angstrom_from_the_semiconductors": 56, "structure_from_the_learned_potential": {"lattice_angstrom": [[0.0, 7.121, 0.0], [-7.553, 0.0, 0.0], [-0.168, -3.509, 37.112]], "species": ["Cu", "Cu", "Cu", "Cu", "Cu", "Cu", "Cu", "Cu", "Cu", "Cu", "Cu", "Cu", "Au", "Au", "Au", "Au", "F", "F", "F", "F", "F", "F", "F", "F", "F", "F", "F", "F", "C", "C", "C", "C", "C", "C", "C", "C", "C", "C", "C", "C", "C", "C", "C", "C", "C", "C", "C", "C", "C", "C", "C", "C", "C", "C", "C", "C", "C", "C", "C", "C", "C", "C", "C", "C", "C", "C", "C", "C", "C", "C", "C", "C", "C", "C", "C", "C", "C", "C", "C", "C", "C", "C", "C", "C", "C", "C", "C", "C", "C", "C", "C", "C", "C", "C", "C", "C", "C", "C", "C", "C", "C", "C", "C", "C", "C", "C", "C", "C", "C", "C", "C", "C", "C", "C", "C", "C", "C", "C", "C", "C", "C", "C", "C", "C", "C", "C", "C", "C", "C", "C", "C", "C", "C", "C", "C", "C", "C", "C", "C", "C", "C", "C", "C", "C", "C", "C", "C", "C", "C", "C", "C", "C", "C", "C", "C", "C", "C", "C", "C", "C", "C", "C", "C", "C", "C", "C", "C", "C", "C", "C", "C", "C", "C", "C", "C", "C", "C", "C", "C", "C", "C", "C", "C", "C", "C", "C", "C", "C", "C", "C", "C", "C", "C", "C", "C", "C", "C", "C", "C", "C", "C", "C", "C", "C", "C", "C", "C", "C", "F", "F", "F", "F", "F", "F", "F", "F", "F", "F", "F", "F", "Au", "Au", "Au", "Au", "Cu", "Cu", "Cu", "Cu", "Cu", "Cu", "Cu", "Cu", "Cu", "Cu", "Cu", "Cu", "Cu", "Au", "Cu", "Au", "Cu", "Au", "Cu", "Au", "Cu", "Cu", "Cu", "Cu", "Cu", "Cu", "Cu", "Cu", "Cu", "Au", "Cu", "Au", "Cu", "Au", "Cu", "Au"], "cartesian_positions_angstrom": [[-6.148, 5.184, -15.345], [-6.148, 1.624, -15.345], [-2.372, 5.184, -15.343], [-2.372, 1.623, -15.342], [-4.26, 6.965, -15.336], [-0.487, 3.405, -15.336], [-4.26, 3.405, -15.335], [-0.487, 6.966, -15.336], [-6.146, 6.964, -13.547], [-6.145, 3.403, -13.547], [-2.368, 3.402, -13.532], [-2.368, 6.962, -13.532], [-4.257, 5.187, -13.44], [-4.257, 1.626, -13.44], [-0.479, 5.185, -13.44], [-0.479, 1.626, -13.44], [-2.522, 3.134, -10.643], [-5.033, 3.138, -10.642], [-2.527, 6.666, -10.65], [-5.039, 6.681, -10.647], [-7.561, 6.677, -10.65], [-0.007, 3.129, -10.646], [-1.264, 1.255, -10.608], [-1.259, 4.843, -10.611], [-6.306, 4.839, -10.618], [-3.777, 4.839, -10.601], [-6.303, 1.256, -10.609], [-3.782, 1.252, -10.592], [-2.519, 2.636, -9.376], [-5.042, 6.199, -9.38], [-2.525, 6.201, -9.374], [-5.035, 2.637, -9.375], [-7.561, 6.2, -9.378], [-7.556, 2.636, -9.379], [-1.265, 5.366, -9.363], [-1.26, 1.799, -9.366], [-6.303, 5.364, -9.367], [-3.783, 5.369, -9.359], [-6.296, 1.8, -9.367], [-3.777, 1.801, -9.358], [-7.557, 3.574, -8.18], [-2.523, 3.575, -8.176], [-2.521, 0.011, -8.171], [-5.039, 3.576, -8.174], [-6.299, 0.873, -8.168], [-1.265, 4.437, -8.167], [-7.561, 0.013, -8.174], [-5.042, 0.009, -8.176], [-3.781, 4.44, -8.164], [-1.267, 0.875, -8.168], [-3.782, 0.871, -8.166], [-6.298, 4.437, -8.166], [-7.559, 2.666, -6.918], [-5.04, 2.664, -6.917], [-5.04, 6.227, -6.913], [-2.522, 6.229, -6.908], [-2.52, 2.666, -6.914], [-1.265, 1.778, -6.912], [-6.298, 5.34, -6.908], [-7.557, 6.226, -6.911], [-1.266, 5.341, -6.911], [-6.301, 1.779, -6.91], [-3.779, 5.343, -6.906], [-3.779, 1.782, -6.911], [-7.558, 3.559, -5.66], [-6.297, 0.888, -5.654], [-2.523, 7.123, -5.655], [-5.036, 7.119, -5.65], [-6.302, 4.449, -5.654], [-5.04, 3.563, -5.657], [-3.776, 4.45, -5.654], [-2.521, 3.562, -5.66], [-7.56, 7.124, -5.656], [-3.779, 0.89, -5.656], [-1.266, 0.89, -5.652], [-1.262, 4.448, -5.656], [-6.298, 1.779, -4.394], [-5.034, 6.227, -4.394], [-5.04, 2.67, -4.396], [-0.0, 2.674, -4.399], [-1.259, 1.785, -4.398], [-2.52, 6.23, -4.401], [-1.261, 5.34, -4.401], [-2.52, 2.672, -4.4], [-3.778, 5.336, -4.397], [-6.296, 5.341, -4.397], [-3.781, 1.781, -4.4], [-0.003, 6.232, -4.398], [0.0, 0.0, -3.147], [-1.259, 4.451, -3.147], [0.0, 3.561, -3.147], [-1.259, 0.89, -3.147], [-5.036, 0.0, -3.147], [-6.294, 4.451, -3.147], [-5.036, 3.561, -3.147], [-6.294, 0.89, -3.147], [-2.518, 0.0, -3.147], [-3.777, 4.451, -3.147], [-2.518, 3.561, -3.147], [-3.777, 0.89, -3.147], [-6.294, 1.78, -1.888], [0.0, 6.231, -1.888], [-6.294, 5.341, -1.888], [0.0, 2.67, -1.888], [-3.777, 1.78, -1.888], [-5.036, 6.231, -1.888], [-3.777, 5.341, -1.888], [-5.036, 2.67, -1.888], [-1.259, 1.78, -1.888], [-2.518, 6.231, -1.888], [-1.259, 5.341, -1.888], [-2.518, 2.67, -1.888], [-5.036, 3.561, -0.629], [-6.294, 0.89, -0.629], [-5.036, 0.0, -0.629], [-6.294, 4.451, -0.629], [-2.518, 3.561, -0.629], [-3.777, 0.89, -0.629], [-2.518, 0.0, -0.629], [-3.777, 4.451, -0.629], [0.0, 3.561, -0.629], [-1.259, 0.89, -0.629], [0.0, 0.0, -0.629], [-1.259, 4.451, -0.629], [-3.777, 5.341, 0.629], [-5.036, 2.67, 0.629], [-3.777, 1.78, 0.629], [-5.036, 6.231, 0.629], [-1.259, 5.341, 0.629], [-2.518, 2.67, 0.629], [-1.259, 1.78, 0.629], [-2.518, 6.231, 0.629], [-6.294, 5.341, 0.629], [-7.553, 2.67, 0.629], [-6.294, 1.78, 0.629], [-7.553, 6.231, 0.629], [-2.518, 0.0, 1.888], [-3.777, 4.451, 1.888], [-2.518, 3.561, 1.888], [-3.777, 0.89, 1.888], [0.0, 0.0, 1.888], [-1.259, 4.451, 1.888], [0.0, 3.561, 1.888], [-1.259, 0.89, 1.888], [-5.036, 0.0, 1.888], [-6.294, 4.451, 1.888], [-5.036, 3.561, 1.888], [-6.294, 0.89, 1.888], [-1.259, 1.78, 3.147], [-2.518, 6.231, 3.147], [-1.259, 5.341, 3.147], [-2.518, 2.67, 3.147], [-6.294, 1.78, 3.147], [-7.553, 6.231, 3.147], [-6.294, 5.341, 3.147], [-7.553, 2.67, 3.147], [-3.777, 1.78, 3.147], [-5.036, 6.231, 3.147], [-3.777, 5.341, 3.147], [-5.036, 2.67, 3.147], [-1.26, 0.887, 4.398], [-1.259, 4.453, 4.399], [-7.554, 3.558, 4.404], [-6.297, 4.454, 4.401], [-5.038, 3.56, 4.396], [-3.775, 0.891, 4.4], [-2.52, -0.004, 4.398], [-3.78, 4.453, 4.399], [-5.032, -0.004, 4.401], [-2.519, 3.56, 4.405], [-0.001, -0.002, 4.401], [-6.296, 0.891, 4.401], [-3.778, 1.776, 5.656], [-2.522, 6.234, 5.66], [-1.26, 1.776, 5.653], [-7.557, 2.67, 5.659], [-3.776, 5.341, 5.654], [-1.261, 5.345, 5.657], [-6.299, 5.34, 5.66], [-7.553, 6.233, 5.658], [-6.299, 1.783, 5.657], [-5.038, 6.226, 5.663], [-2.521, 2.667, 5.66], [-5.036, 2.67, 5.656], [-1.261, 0.878, 6.916], [-1.265, 4.436, 6.913], [-3.78, 0.875, 6.914], [-6.292, 4.436, 6.915], [-6.303, 0.881, 6.916], [-7.553, 3.577, 6.921], [-3.778, 4.438, 6.916], [-2.518, 0.018, 6.923], [-5.043, 0.015, 6.924], [-7.557, 0.015, 6.924], [-5.035, 3.575, 6.923], [-2.522, 3.572, 6.924], [-3.784, 1.801, 8.109], [-3.779, 5.367, 8.11], [-1.262, 1.809, 8.109], [-1.266, 5.368, 8.108], [-6.3, 1.81, 8.111], [-6.297, 5.363, 8.112], [-7.559, 2.645, 8.124], [-5.038, 6.197, 8.122], [-7.556, 6.197, 8.119], [-5.038, 2.637, 8.122], [-2.526, 2.636, 8.123], [-2.524, 6.2, 8.12], [-3.775, 4.821, 9.345], [-3.776, 1.262, 9.352], [-1.27, 1.274, 9.355], [-6.288, 1.277, 9.356], [-1.264, 4.823, 9.353], [-6.288, 4.827, 9.359], [-7.557, 3.142, 9.392], [-7.553, 6.692, 9.387], [-2.523, 6.681, 9.388], [-5.035, 3.118, 9.39], [-5.038, 6.683, 9.393], [-2.529, 3.117, 9.397], [-0.647, 1.672, 12.173], [-0.647, 5.232, 12.173], [-4.428, 5.233, 12.174], [-4.428, 1.671, 12.174], [-2.537, 7.008, 12.268], [-2.538, 3.448, 12.268], [-6.313, 3.45, 12.283], [-6.314, 7.011, 12.283], [-0.654, 7.014, 14.07], [-4.426, 3.454, 14.071], [-0.654, 3.454, 14.071], [-4.426, 7.014, 14.071], [-2.539, 1.671, 14.079], [-2.539, 5.232, 14.079], [-6.315, 1.673, 14.082], [-6.315, 5.234, 14.082], [-2.538, 7.014, 15.998], [-0.65, 5.234, 16.004], [-6.315, 7.014, 16.0], [-4.427, 5.234, 16.004], [-2.538, 3.454, 15.998], [-0.65, 1.674, 16.004], [-6.315, 3.454, 16.0], [-4.427, 1.674, 16.004], [-2.538, 5.235, 17.924], [-0.652, 7.015, 17.924], [-6.315, 5.236, 17.924], [-4.428, 7.015, 17.923], [-2.538, 1.675, 17.924], [-0.652, 3.455, 17.923], [-6.315, 1.675, 17.924], [-4.428, 3.454, 17.924], [-2.539, 7.015, 19.851], [-0.65, 5.235, 19.843], [-6.315, 7.016, 19.85], [-4.427, 5.235, 19.843], [-2.539, 3.455, 19.851], [-0.65, 1.675, 19.843], [-6.315, 3.455, 19.85], [-4.427, 1.674, 19.843]]}, "structure_relaxed_in_r2scan": {"lattice_angstrom": [[0.0, 7.121, 0.0], [-7.553, 0.0, 0.0], [-0.143, -3.474, 38.127]], "species": ["Cu", "Cu", "Cu", "Cu", "Cu", "Cu", "Cu", "Cu", "Cu", "Cu", "Cu", "Cu", "Au", "Au", "Au", "Au", "F", "F", "F", "F", "F", "F", "F", "F", "F", "F", "F", "F", "C", "C", "C", "C", "C", "C", "C", "C", "C", "C", "C", "C", "C", "C", "C", "C", "C", "C", "C", "C", "C", "C", "C", "C", "C", "C", "C", "C", "C", "C", "C", "C", "C", "C", "C", "C", "C", "C", "C", "C", "C", "C", "C", "C", "C", "C", "C", "C", "C", "C", "C", "C", "C", "C", "C", "C", "C", "C", "C", "C", "C", "C", "C", "C", "C", "C", "C", "C", "C", "C", "C", "C", "C", "C", "C", "C", "C", "C", "C", "C", "C", "C", "C", "C", "C", "C", "C", "C", "C", "C", "C", "C", "C", "C", "C", "C", "C", "C", "C", "C", "C", "C", "C", "C", "C", "C", "C", "C", "C", "C", "C", "C", "C", "C", "C", "C", "C", "C", "C", "C", "C", "C", "C", "C", "C", "C", "C", "C", "C", "C", "C", "C", "C", "C", "C", "C", "C", "C", "C", "C", "C", "C", "C", "C", "C", "C", "C", "C", "C", "C", "C", "C", "C", "C", "C", "C", "C", "C", "C", "C", "C", "C", "C", "C", "C", "C", "C", "C", "C", "C", "C", "C", "C", "C", "C", "C", "C", "C", "C", "C", "F", "F", "F", "F", "F", "F", "F", "F", "F", "F", "F", "F", "Au", "Au", "Au", "Au", "Cu", "Cu", "Cu", "Cu", "Cu", "Cu", "Cu", "Cu", "Cu", "Cu", "Cu", "Cu", "Cu", "Au", "Cu", "Au", "Cu", "Au", "Cu", "Au", "Cu", "Cu", "Cu", "Cu", "Cu", "Cu", "Cu", "Cu", "Cu", "Au", "Cu", "Au", "Cu", "Au", "Cu", "Au"], "cartesian_positions_angstrom": [[-6.169, 5.149, -15.892], [-6.169, 1.589, -15.892], [-2.391, 5.15, -15.893], [-2.391, 1.589, -15.893], [-4.281, 6.929, -15.872], [-0.502, 3.368, -15.87], [-4.281, 3.369, -15.872], [-0.502, 6.929, -15.87], [-6.169, 6.93, -14.097], [-6.169, 3.369, -14.097], [-2.393, 3.37, -14.108], [-2.393, 6.931, -14.107], [-4.282, 5.149, -13.952], [-4.282, 1.588, -13.952], [-0.505, 5.148, -13.948], [-0.504, 1.588, -13.949], [-2.517, 3.13, -10.635], [-5.034, 3.136, -10.634], [-2.517, 6.689, -10.636], [-5.029, 6.69, -10.635], [-7.545, 6.692, -10.634], [0.004, 3.128, -10.636], [-1.257, 1.28, -10.607], [-1.261, 4.84, -10.608], [-6.294, 4.836, -10.607], [-3.778, 4.84, -10.608], [-6.298, 1.276, -10.608], [-3.775, 1.274, -10.604], [-2.517, 2.64, -9.385], [-5.034, 6.202, -9.384], [-2.517, 6.201, -9.385], [-5.034, 2.641, -9.385], [-7.551, 6.202, -9.383], [-7.552, 2.639, -9.385], [-1.258, 5.368, -9.377], [-1.258, 1.807, -9.376], [-6.293, 5.366, -9.376], [-3.776, 5.367, -9.377], [-6.293, 1.805, -9.377], [-3.776, 1.806, -9.375], [-7.552, 3.574, -8.185], [-2.517, 3.576, -8.186], [-2.516, 0.015, -8.186], [-5.035, 3.574, -8.184], [-6.292, 0.878, -8.179], [-1.257, 4.439, -8.18], [-7.551, 0.016, -8.183], [-5.034, 0.014, -8.183], [-3.777, 4.438, -8.181], [-1.257, 0.878, -8.178], [-3.776, 0.877, -8.178], [-6.293, 4.437, -8.179], [-7.551, 2.67, -6.925], [-5.034, 2.668, -6.926], [-5.035, 6.23, -6.925], [-2.517, 6.23, -6.926], [-2.516, 2.671, -6.925], [-1.257, 1.781, -6.921], [-6.292, 5.34, -6.924], [-7.549, 6.23, -6.924], [-1.256, 5.343, -6.924], [-6.293, 1.782, -6.924], [-3.776, 5.341, -6.924], [-3.774, 1.781, -6.922], [-7.552, 3.561, -5.665], [-6.293, 0.892, -5.666], [-2.517, 7.12, -5.665], [-5.035, 7.121, -5.666], [-6.294, 4.451, -5.665], [-5.035, 3.56, -5.667], [-3.776, 4.451, -5.665], [-2.517, 3.561, -5.664], [-7.552, 7.122, -5.666], [-3.776, 0.889, -5.664], [-1.258, 0.89, -5.662], [-1.258, 4.452, -5.665], [-6.294, 1.781, -4.405], [-5.035, 6.231, -4.406], [-5.035, 2.671, -4.406], [0.0, 2.67, -4.406], [-1.259, 1.782, -4.405], [-2.518, 6.23, -4.405], [-1.258, 5.341, -4.405], [-2.518, 2.67, -4.405], [-3.777, 5.34, -4.405], [-6.294, 5.341, -4.406], [-3.776, 1.781, -4.406], [0.001, 6.231, -4.406], [0.0, 0.0, -3.147], [-1.259, 4.451, -3.147], [0.0, 3.561, -3.147], [-1.259, 0.89, -3.147], [-5.036, 0.0, -3.147], [-6.294, 4.451, -3.147], [-5.036, 3.561, -3.147], [-6.294, 0.89, -3.147], [-2.518, 0.0, -3.147], [-3.777, 4.451, -3.147], [-2.518, 3.561, -3.147], [-3.777, 0.89, -3.147], [-6.294, 1.78, -1.888], [0.0, 6.231, -1.888], [-6.294, 5.341, -1.888], [0.0, 2.67, -1.888], [-3.777, 1.78, -1.888], [-5.036, 6.231, -1.888], [-3.777, 5.341, -1.888], [-5.036, 2.67, -1.888], [-1.259, 1.78, -1.888], [-2.518, 6.231, -1.888], [-1.259, 5.341, -1.888], [-2.518, 2.67, -1.888], [-5.036, 3.561, -0.629], [-6.294, 0.89, -0.629], [-5.036, 0.0, -0.629], [-6.294, 4.451, -0.629], [-2.518, 3.561, -0.629], [-3.777, 0.89, -0.629], [-2.518, 0.0, -0.629], [-3.777, 4.451, -0.629], [0.0, 3.561, -0.629], [-1.259, 0.89, -0.629], [0.0, 0.0, -0.629], [-1.259, 4.451, -0.629], [-3.777, 5.341, 0.629], [-5.036, 2.67, 0.629], [-3.777, 1.78, 0.629], [-5.036, 6.231, 0.629], [-1.259, 5.341, 0.629], [-2.518, 2.67, 0.629], [-1.259, 1.78, 0.629], [-2.518, 6.231, 0.629], [-6.294, 5.341, 0.629], [-7.553, 2.67, 0.629], [-6.294, 1.78, 0.629], [-7.553, 6.231, 0.629], [-2.518, 0.0, 1.888], [-3.777, 4.451, 1.888], [-2.518, 3.561, 1.888], [-3.777, 0.89, 1.888], [0.0, 0.0, 1.888], [-1.259, 4.451, 1.888], [0.0, 3.561, 1.888], [-1.259, 0.89, 1.888], [-5.036, 0.0, 1.888], [-6.294, 4.451, 1.888], [-5.036, 3.561, 1.888], [-6.294, 0.89, 1.888], [-1.259, 1.78, 3.147], [-2.518, 6.231, 3.147], [-1.259, 5.341, 3.147], [-2.518, 2.67, 3.147], [-6.294, 1.78, 3.147], [-7.553, 6.231, 3.147], [-6.294, 5.341, 3.147], [-7.553, 2.67, 3.147], [-3.777, 1.78, 3.147], [-5.036, 6.231, 3.147], [-3.777, 5.341, 3.147], [-5.036, 2.67, 3.147], [-1.259, 0.892, 4.407], [-1.259, 4.452, 4.407], [-7.553, 3.559, 4.408], [-6.295, 4.452, 4.407], [-5.036, 3.559, 4.407], [-3.776, 0.891, 4.407], [-2.517, -0.001, 4.407], [-3.777, 4.452, 4.406], [-5.036, -0.0, 4.407], [-2.518, 3.56, 4.408], [-0.0, -0.001, 4.408], [-6.295, 0.892, 4.407], [-3.776, 1.78, 5.665], [-2.518, 6.23, 5.667], [-1.258, 1.782, 5.666], [-7.552, 2.67, 5.669], [-3.777, 5.341, 5.665], [-1.258, 5.342, 5.666], [-6.294, 5.342, 5.666], [-7.552, 6.231, 5.668], [-6.294, 1.782, 5.666], [-5.035, 6.23, 5.667], [-2.518, 2.67, 5.667], [-5.035, 2.67, 5.668], [-1.257, 0.878, 6.922], [-1.258, 4.438, 6.922], [-3.775, 0.877, 6.922], [-6.293, 4.438, 6.921], [-6.293, 0.878, 6.922], [-7.552, 3.576, 6.928], [-3.776, 4.438, 6.923], [-2.516, 0.014, 6.927], [-5.034, 0.014, 6.927], [-7.551, 0.015, 6.927], [-5.035, 3.575, 6.928], [-2.517, 3.574, 6.928], [-3.776, 1.806, 8.118], [-3.776, 5.369, 8.118], [-1.256, 1.808, 8.117], [-1.257, 5.368, 8.117], [-6.293, 1.807, 8.118], [-6.292, 5.366, 8.118], [-7.551, 2.642, 8.128], [-5.035, 6.202, 8.128], [-7.55, 6.2, 8.126], [-5.034, 2.641, 8.128], [-2.516, 2.639, 8.128], [-2.516, 6.202, 8.127], [-3.786, 4.841, 9.351], [-3.78, 1.276, 9.351], [-1.262, 1.289, 9.354], [-6.299, 1.28, 9.352], [-1.262, 4.842, 9.352], [-6.296, 4.839, 9.352], [-7.548, 3.129, 9.382], [-7.543, 6.687, 9.38], [-2.515, 6.688, 9.381], [-5.032, 3.133, 9.38], [-5.028, 6.693, 9.38], [-2.51, 3.12, 9.384], [-0.647, 1.674, 12.607], [-0.647, 5.235, 12.607], [-4.424, 5.234, 12.606], [-4.424, 1.674, 12.606], [-2.536, 7.017, 12.765], [-2.535, 3.456, 12.766], [-6.312, 3.455, 12.755], [-6.312, 7.016, 12.755], [-0.645, 7.015, 14.519], [-4.424, 3.454, 14.519], [-0.645, 3.454, 14.519], [-4.424, 7.015, 14.518], [-2.535, 1.675, 14.54], [-2.535, 5.236, 14.54], [-6.311, 1.674, 14.538], [-6.311, 5.235, 14.538], [-2.535, 7.015, 16.422], [-0.646, 5.235, 16.465], [-6.311, 7.015, 16.422], [-4.423, 5.235, 16.465], [-2.535, 3.455, 16.422], [-0.646, 1.674, 16.465], [-6.311, 3.455, 16.422], [-4.423, 1.674, 16.465], [-2.535, 5.235, 18.378], [-0.646, 7.016, 18.38], [-6.311, 5.235, 18.378], [-4.422, 7.016, 18.38], [-2.535, 1.674, 18.378], [-0.646, 3.455, 18.38], [-6.311, 1.674, 18.378], [-4.422, 3.455, 18.38], [-2.534, 7.016, 20.329], [-0.646, 5.236, 20.3], [-6.311, 7.016, 20.329], [-4.423, 5.236, 20.3], [-2.534, 3.455, 20.329], [-0.646, 1.675, 20.3], [-6.311, 3.455, 20.329], [-4.423, 1.675, 20.3]]}}, {"contact_face": "(100)", "contact_strains_percent": [1.1, -4.7], "area_angstrom2": 53.8, "formula": "C180Au16Cu40F24", "electron_barrier_eV": 1.29, "hole_barrier_eV": 4.01, "interface_energy_J_per_m2": -3.59, "k_mesh": [6, 4, 1], "largest_force_eV_per_angstrom": 0.229, "relaxation_settled": true, "thickest_mixed_layer_angstrom": 0.0, "contact_atoms": 56, "contact_atoms_over_3.6_angstrom_from_the_semiconductors": 56, "structure_from_the_learned_potential": {"lattice_angstrom": [[5.035, 0.0, 0.0], [0.0, 10.682, 0.0], [-1.27, 2.74, 37.072]], "species": ["Cu", "Cu", "Cu", "Cu", "Cu", "Cu", "Cu", "Cu", "Cu", "Cu", "Cu", "Cu", "Au", "Au", "Au", "Au", "F", "F", "F", "F", "F", "F", "F", "F", "F", "F", "F", "F", "C", "C", "C", "C", "C", "C", "C", "C", "C", "C", "C", "C", "C", "C", "C", "C", "C", "C", "C", "C", "C", "C", "C", "C", "C", "C", "C", "C", "C", "C", "C", "C", "C", "C", "C", "C", "C", "C", "C", "C", "C", "C", "C", "C", "C", "C", "C", "C", "C", "C", "C", "C", "C", "C", "C", "C", "C", "C", "C", "C", "C", "C", "C", "C", "C", "C", "C", "C", "C", "C", "C", "C", "C", "C", "C", "C", "C", "C", "C", "C", "C", "C", "C", "C", "C", "C", "C", "C", "C", "C", "C", "C", "C", "C", "C", "C", "C", "C", "C", "C", "C", "C", "C", "C", "C", "C", "C", "C", "C", "C", "C", "C", "C", "C", "C", "C", "C", "C", "C", "C", "C", "C", "C", "C", "C", "C", "C", "C", "C", "C", "C", "C", "C", "C", "C", "C", "C", "C", "C", "C", "C", "C", "C", "C", "C", "C", "C", "C", "C", "C", "C", "C", "C", "C", "C", "C", "C", "C", "C", "C", "C", "C", "C", "C", "C", "C", "C", "C", "C", "C", "C", "C", "C", "C", "C", "C", "C", "C", "C", "C", "F", "F", "F", "F", "F", "F", "F", "F", "F", "F", "F", "F", "Au", "Au", "Au", "Au", "Cu", "Cu", "Cu", "Cu", "Cu", "Cu", "Cu", "Cu", "Cu", "Cu", "Cu", "Cu", "Cu", "Au", "Cu", "Au", "Cu", "Au", "Cu", "Au", "Cu", "Cu", "Cu", "Cu", "Cu", "Cu", "Cu", "Cu", "Cu", "Au", "Cu", "Au", "Cu", "Au", "Cu", "Au"], "cartesian_positions_angstrom": [[3.123, 1.749, -15.345], [0.602, 1.75, -15.345], [3.123, 9.749, -15.347], [0.603, 9.748, -15.346], [3.12, 4.423, -15.324], [0.605, 4.421, -15.325], [3.123, 7.081, -15.326], [0.605, 7.08, -15.324], [1.864, 0.41, -13.57], [4.38, 3.076, -13.542], [4.39, 8.426, -13.537], [1.867, 5.752, -13.515], [4.383, 0.409, -13.462], [1.862, 3.073, -13.446], [1.872, 8.43, -13.445], [4.385, 5.753, -13.426], [2.516, 10.261, -10.629], [1.254, 1.301, -10.638], [5.04, 3.144, -10.633], [3.774, 1.292, -10.633], [3.78, 8.427, -10.643], [3.791, 4.84, -10.618], [1.251, 4.862, -10.649], [0.008, 10.277, -10.634], [2.525, 6.694, -10.653], [5.03, 6.718, -10.638], [1.263, 8.395, -10.622], [2.503, 3.165, -10.631], [2.518, 9.76, -9.371], [1.257, 1.808, -9.377], [3.78, 8.93, -9.378], [3.771, 1.805, -9.376], [5.031, 2.636, -9.377], [3.783, 5.371, -9.375], [1.256, 5.371, -9.39], [2.521, 6.2, -9.386], [5.036, 6.208, -9.382], [2.513, 2.643, -9.381], [1.262, 8.928, -9.376], [0.005, 9.766, -9.381], [2.515, 0.014, -8.179], [5.039, 7.142, -8.183], [-0.003, 3.574, -8.185], [1.261, 0.875, -8.181], [3.779, 7.996, -8.179], [3.772, 0.875, -8.178], [3.779, 4.438, -8.181], [2.52, 3.573, -8.183], [2.521, 7.134, -8.184], [1.263, 7.995, -8.18], [1.256, 4.438, -8.192], [5.036, 0.012, -8.183], [5.035, 6.229, -6.927], [5.038, 2.669, -6.926], [2.515, 6.23, -6.922], [3.781, 1.78, -6.92], [1.261, 1.782, -6.926], [2.52, 2.67, -6.923], [1.258, 5.339, -6.926], [2.516, 9.787, -6.921], [1.256, 8.902, -6.923], [3.774, 5.344, -6.923], [3.778, 8.903, -6.923], [5.035, 9.787, -6.923], [2.516, 7.124, -5.663], [0.005, 3.555, -5.661], [3.777, 0.89, -5.661], [1.257, 8.01, -5.664], [3.772, 8.011, -5.666], [1.256, 4.452, -5.666], [-0.004, 7.126, -5.666], [2.519, -0.001, -5.658], [1.259, 0.892, -5.666], [3.782, 4.448, -5.664], [2.516, 3.565, -5.667], [0.0, -0.002, -5.669], [2.515, 6.232, -4.403], [3.772, 8.901, -4.405], [5.04, 2.667, -4.4], [3.774, 5.342, -4.403], [2.518, 9.792, -4.4], [1.267, 1.776, -4.398], [3.775, 1.779, -4.402], [1.259, 8.905, -4.405], [1.256, 5.342, -4.406], [5.032, 9.794, -4.402], [5.032, 6.233, -4.406], [2.52, 2.68, -4.404], [0.0, 7.121, -3.147], [3.777, 4.451, -3.147], [0.0, 0.0, -3.147], [3.777, 8.011, -3.147], [0.0, 3.561, -3.147], [3.777, 0.89, -3.147], [2.518, 7.121, -3.147], [1.259, 4.451, -3.147], [2.518, 0.0, -3.147], [1.259, 8.011, -3.147], [2.518, 3.561, -3.147], [1.259, 0.89, -3.147], [1.259, 8.902, -1.888], [0.0, 6.231, -1.888], [1.259, 1.78, -1.888], [0.0, 9.792, -1.888], [1.259, 5.341, -1.888], [0.0, 2.67, -1.888], [3.777, 8.902, -1.888], [2.518, 6.231, -1.888], [3.777, 1.78, -1.888], [2.518, 9.792, -1.888], [3.777, 5.341, -1.888], [2.518, 2.67, -1.888], [2.518, 0.0, -0.629], [1.259, 8.011, -0.629], [2.518, 3.561, -0.629], [1.259, 0.89, -0.629], [2.518, 7.121, -0.629], [1.259, 4.451, -0.629], [0.0, 0.0, -0.629], [3.777, 8.011, -0.629], [0.0, 3.561, -0.629], [3.777, 0.89, -0.629], [0.0, 7.121, -0.629], [3.777, 4.451, -0.629], [3.777, 1.78, 0.629], [2.518, 9.792, 0.629], [3.777, 5.341, 0.629], [2.518, 2.67, 0.629], [3.777, 8.902, 0.629], [2.518, 6.231, 0.629], [1.259, 1.78, 0.629], [0.0, 9.792, 0.629], [1.259, 5.341, 0.629], [0.0, 2.67, 0.629], [1.259, 8.902, 0.629], [0.0, 6.231, 0.629], [0.0, 3.561, 1.888], [3.777, 0.89, 1.888], [0.0, 7.121, 1.888], [3.777, 4.451, 1.888], [0.0, 0.0, 1.888], [3.777, 8.011, 1.888], [2.518, 3.561, 1.888], [1.259, 0.89, 1.888], [2.518, 7.121, 1.888], [1.259, 4.451, 1.888], [2.518, 0.0, 1.888], [1.259, 8.011, 1.888], [1.259, 5.341, 3.147], [0.0, 2.67, 3.147], [1.259, 8.902, 3.147], [0.0, 6.231, 3.147], [1.259, 1.78, 3.147], [0.0, 9.792, 3.147], [3.777, 5.341, 3.147], [2.518, 2.67, 3.147], [3.777, 8.902, 3.147], [2.518, 6.231, 3.147], [3.777, 1.78, 3.147], [2.518, 9.792, 3.147], [3.776, 8.014, 4.402], [3.775, 0.892, 4.403], [2.519, -0.002, 4.403], [5.035, 3.56, 4.406], [3.775, 4.454, 4.404], [1.258, 4.454, 4.407], [5.035, 7.122, 4.403], [1.26, 8.014, 4.406], [2.519, 7.12, 4.404], [2.517, 3.558, 4.404], [-0.0, -0.001, 4.404], [1.262, 0.89, 4.401], [0.003, 9.792, 5.664], [2.52, 9.791, 5.662], [3.777, 5.344, 5.666], [1.261, 5.346, 5.666], [1.261, 8.903, 5.663], [0.0, 2.667, 5.664], [3.778, 8.904, 5.662], [0.002, 6.229, 5.661], [3.776, 1.78, 5.663], [2.518, 6.232, 5.664], [1.259, 1.781, 5.66], [2.516, 2.668, 5.664], [2.52, 7.135, 6.926], [0.001, 0.017, 6.924], [3.776, 4.436, 6.926], [1.262, 7.996, 6.923], [0.002, 3.578, 6.926], [3.778, 7.996, 6.921], [1.259, 0.876, 6.918], [2.518, 0.018, 6.922], [2.519, 3.574, 6.923], [5.037, 7.137, 6.922], [3.777, 0.876, 6.926], [1.262, 4.433, 6.923], [3.778, 8.932, 8.112], [3.787, 5.371, 8.12], [-0.002, 9.766, 8.117], [2.513, 2.637, 8.11], [2.523, 9.762, 8.114], [3.769, 1.806, 8.122], [2.53, 6.2, 8.119], [1.258, 8.936, 8.115], [-0.008, 2.638, 8.122], [0.01, 6.199, 8.115], [1.254, 1.81, 8.113], [1.27, 5.373, 8.117], [3.777, 8.417, 9.365], [3.792, 4.868, 9.379], [2.499, 3.161, 9.358], [0.005, 10.29, 9.366], [-0.003, 3.144, 9.381], [2.539, 10.272, 9.37], [2.522, 6.714, 9.373], [3.768, 1.289, 9.377], [1.251, 1.292, 9.369], [1.262, 8.42, 9.367], [1.269, 4.858, 9.372], [0.006, 6.716, 9.366], [0.603, 5.811, 12.154], [3.126, 3.14, 12.175], [3.113, 8.496, 12.174], [0.602, 0.472, 12.19], [3.121, 5.817, 12.246], [0.608, 3.136, 12.269], [0.596, 8.486, 12.269], [3.12, 0.477, 12.298], [1.857, 7.145, 14.055], [4.375, 7.144, 14.054], [4.376, 4.485, 14.057], [1.859, 4.485, 14.056], [4.378, 1.816, 14.077], [1.857, 1.816, 14.076], [4.376, 9.816, 14.075], [1.856, 9.815, 14.076], [0.599, 8.483, 15.98], [3.117, 8.48, 15.987], [3.117, 5.816, 15.977], [0.599, 5.817, 15.984], [0.599, 3.15, 15.983], [3.116, 3.152, 15.99], [3.116, 0.475, 15.984], [0.599, 0.475, 15.994], [4.371, 9.818, 17.9], [4.373, 7.151, 17.901], [1.854, 7.153, 17.901], [1.854, 4.486, 17.901], [4.373, 4.488, 17.901], [4.372, 1.81, 17.9], [1.854, 1.812, 17.901], [1.856, 9.817, 17.9], [0.596, 8.488, 19.826], [3.115, 8.488, 19.818], [3.114, 5.822, 19.823], [0.597, 5.824, 19.814], [0.596, 3.148, 19.819], [3.115, 3.148, 19.808], [3.114, 0.474, 19.82], [0.596, 0.47, 19.811]]}, "structure_relaxed_in_r2scan": {"lattice_angstrom": [[5.035, 0.0, 0.0], [0.0, 10.682, 0.0], [-1.272, 2.727, 37.932]], "species": ["Cu", "Cu", "Cu", "Cu", "Cu", "Cu", "Cu", "Cu", "Cu", "Cu", "Cu", "Cu", "Au", "Au", "Au", "Au", "F", "F", "F", "F", "F", "F", "F", "F", "F", "F", "F", "F", "C", "C", "C", "C", "C", "C", "C", "C", "C", "C", "C", "C", "C", "C", "C", "C", "C", "C", "C", "C", "C", "C", "C", "C", "C", "C", "C", "C", "C", "C", "C", "C", "C", "C", "C", "C", "C", "C", "C", "C", "C", "C", "C", "C", "C", "C", "C", "C", "C", "C", "C", "C", "C", "C", "C", "C", "C", "C", "C", "C", "C", "C", "C", "C", "C", "C", "C", "C", "C", "C", "C", "C", "C", "C", "C", "C", "C", "C", "C", "C", "C", "C", "C", "C", "C", "C", "C", "C", "C", "C", "C", "C", "C", "C", "C", "C", "C", "C", "C", "C", "C", "C", "C", "C", "C", "C", "C", "C", "C", "C", "C", "C", "C", "C", "C", "C", "C", "C", "C", "C", "C", "C", "C", "C", "C", "C", "C", "C", "C", "C", "C", "C", "C", "C", "C", "C", "C", "C", "C", "C", "C", "C", "C", "C", "C", "C", "C", "C", "C", "C", "C", "C", "C", "C", "C", "C", "C", "C", "C", "C", "C", "C", "C", "C", "C", "C", "C", "C", "C", "C", "C", "C", "C", "C", "C", "C", "C", "C", "C", "C", "F", "F", "F", "F", "F", "F", "F", "F", "F", "F", "F", "F", "Au", "Au", "Au", "Au", "Cu", "Cu", "Cu", "Cu", "Cu", "Cu", "Cu", "Cu", "Cu", "Cu", "Cu", "Cu", "Cu", "Au", "Cu", "Au", "Cu", "Au", "Cu", "Au", "Cu", "Cu", "Cu", "Cu", "Cu", "Cu", "Cu", "Cu", "Cu", "Au", "Cu", "Au", "Cu", "Au", "Cu", "Au"], "cartesian_positions_angstrom": [[3.129, 1.752, -15.804], [0.612, 1.752, -15.804], [3.128, 9.765, -15.805], [0.612, 9.766, -15.806], [3.13, 4.422, -15.806], [0.612, 4.423, -15.805], [3.128, 7.094, -15.805], [0.611, 7.094, -15.806], [1.87, 0.42, -14.025], [4.389, 3.086, -14.026], [4.385, 8.426, -14.029], [1.869, 5.76, -14.026], [4.388, 0.414, -13.896], [1.871, 3.091, -13.895], [1.868, 8.43, -13.896], [4.387, 5.757, -13.894], [2.518, 10.267, -10.619], [1.264, 1.3, -10.619], [5.029, 3.155, -10.619], [3.764, 1.308, -10.622], [3.775, 8.421, -10.621], [3.777, 4.857, -10.621], [1.264, 4.863, -10.624], [0.004, 10.275, -10.62], [2.517, 6.708, -10.622], [5.039, 6.709, -10.62], [1.26, 8.413, -10.62], [2.52, 3.156, -10.62], [2.518, 9.762, -9.377], [1.257, 1.808, -9.377], [3.778, 8.928, -9.379], [3.774, 1.809, -9.377], [5.034, 2.644, -9.378], [3.778, 5.368, -9.38], [1.261, 5.369, -9.381], [2.52, 6.204, -9.379], [5.037, 6.203, -9.378], [2.516, 2.644, -9.38], [1.258, 8.927, -9.379], [0.001, 9.764, -9.379], [2.518, 0.012, -8.179], [5.035, 7.134, -8.18], [0.001, 3.575, -8.18], [1.258, 0.876, -8.179], [3.776, 7.999, -8.179], [3.777, 0.877, -8.18], [3.777, 4.438, -8.18], [2.517, 3.574, -8.18], [2.518, 7.135, -8.18], [1.258, 7.997, -8.18], [1.26, 4.439, -8.182], [5.035, 0.012, -8.18], [5.036, 6.228, -6.923], [5.035, 2.67, -6.924], [2.518, 6.231, -6.923], [3.777, 1.78, -6.922], [1.259, 1.782, -6.924], [2.519, 2.669, -6.924], [1.26, 5.341, -6.924], [2.516, 9.792, -6.92], [1.259, 8.902, -6.922], [3.776, 5.343, -6.923], [3.776, 8.903, -6.922], [5.036, 9.791, -6.922], [2.518, 7.12, -5.664], [0.0, 3.558, -5.664], [3.776, 0.89, -5.663], [1.259, 8.01, -5.665], [3.776, 8.01, -5.665], [1.257, 4.451, -5.665], [-0.0, 7.12, -5.666], [2.516, 0.002, -5.663], [1.257, 0.891, -5.665], [3.779, 4.45, -5.666], [2.518, 3.564, -5.668], [-0.001, 0.0, -5.664], [2.518, 6.23, -4.405], [3.776, 8.901, -4.406], [5.035, 2.668, -4.404], [3.778, 5.34, -4.407], [2.517, 9.79, -4.405], [1.261, 1.781, -4.406], [3.774, 1.782, -4.405], [1.258, 8.901, -4.406], [1.258, 5.341, -4.406], [5.035, 9.791, -4.406], [5.035, 6.231, -4.406], [2.517, 2.674, -4.409], [0.0, 7.121, -3.147], [3.777, 4.451, -3.147], [0.0, 0.0, -3.147], [3.777, 8.011, -3.147], [0.0, 3.561, -3.147], [3.777, 0.89, -3.147], [2.518, 7.121, -3.147], [1.259, 4.451, -3.147], [2.518, 0.0, -3.147], [1.259, 8.011, -3.147], [2.518, 3.561, -3.147], [1.259, 0.89, -3.147], [1.259, 8.902, -1.888], [0.0, 6.231, -1.888], [1.259, 1.78, -1.888], [0.0, 9.792, -1.888], [1.259, 5.341, -1.888], [0.0, 2.67, -1.888], [3.777, 8.902, -1.888], [2.518, 6.231, -1.888], [3.777, 1.78, -1.888], [2.518, 9.792, -1.888], [3.777, 5.341, -1.888], [2.518, 2.67, -1.888], [2.518, 0.0, -0.629], [1.259, 8.011, -0.629], [2.518, 3.561, -0.629], [1.259, 0.89, -0.629], [2.518, 7.121, -0.629], [1.259, 4.451, -0.629], [0.0, 0.0, -0.629], [3.777, 8.011, -0.629], [0.0, 3.561, -0.629], [3.777, 0.89, -0.629], [0.0, 7.121, -0.629], [3.777, 4.451, -0.629], [3.777, 1.78, 0.629], [2.518, 9.792, 0.629], [3.777, 5.341, 0.629], [2.518, 2.67, 0.629], [3.777, 8.902, 0.629], [2.518, 6.231, 0.629], [1.259, 1.78, 0.629], [0.0, 9.792, 0.629], [1.259, 5.341, 0.629], [0.0, 2.67, 0.629], [1.259, 8.902, 0.629], [0.0, 6.231, 0.629], [0.0, 3.561, 1.888], [3.777, 0.89, 1.888], [0.0, 7.121, 1.888], [3.777, 4.451, 1.888], [0.0, 0.0, 1.888], [3.777, 8.011, 1.888], [2.518, 3.561, 1.888], [1.259, 0.89, 1.888], [2.518, 7.121, 1.888], [1.259, 4.451, 1.888], [2.518, 0.0, 1.888], [1.259, 8.011, 1.888], [1.259, 5.341, 3.147], [0.0, 2.67, 3.147], [1.259, 8.902, 3.147], [0.0, 6.231, 3.147], [1.259, 1.78, 3.147], [0.0, 9.792, 3.147], [3.777, 5.341, 3.147], [2.518, 2.67, 3.147], [3.777, 8.902, 3.147], [2.518, 6.231, 3.147], [3.777, 1.78, 3.147], [2.518, 9.792, 3.147], [3.775, 8.011, 4.406], [3.777, 0.888, 4.405], [2.518, -0.002, 4.408], [5.036, 3.561, 4.406], [3.777, 4.451, 4.406], [1.259, 4.452, 4.408], [5.035, 7.123, 4.405], [1.259, 8.012, 4.405], [2.517, 7.121, 4.405], [2.518, 3.561, 4.406], [-0.0, -0.001, 4.407], [1.258, 0.888, 4.405], [0.0, 9.789, 5.664], [2.516, 9.788, 5.665], [3.776, 5.343, 5.663], [1.259, 5.345, 5.665], [1.258, 8.9, 5.664], [-0.0, 2.669, 5.663], [3.777, 8.902, 5.663], [-0.001, 6.232, 5.663], [3.777, 1.78, 5.663], [2.519, 6.232, 5.664], [1.258, 1.78, 5.662], [2.518, 2.667, 5.662], [2.518, 7.134, 6.922], [-0.0, 0.015, 6.918], [3.775, 4.438, 6.919], [1.259, 7.997, 6.922], [-0.001, 3.576, 6.919], [3.777, 7.997, 6.919], [1.258, 0.878, 6.919], [2.517, 0.013, 6.921], [2.518, 3.573, 6.919], [5.036, 7.134, 6.921], [3.776, 0.877, 6.92], [1.26, 4.438, 6.92], [3.778, 8.926, 8.118], [3.778, 5.369, 8.116], [0.0, 9.764, 8.116], [2.515, 2.643, 8.116], [2.519, 9.762, 8.118], [3.775, 1.809, 8.118], [2.519, 6.202, 8.121], [1.259, 8.928, 8.121], [-0.003, 2.646, 8.118], [0.002, 6.203, 8.12], [1.255, 1.81, 8.116], [1.26, 5.366, 8.119], [3.778, 8.414, 9.36], [3.787, 4.857, 9.358], [2.512, 3.151, 9.359], [-0.001, 10.273, 9.357], [-0.006, 3.157, 9.36], [2.522, 10.266, 9.362], [2.517, 6.707, 9.364], [3.776, 1.298, 9.36], [1.253, 1.304, 9.359], [1.261, 8.421, 9.364], [1.261, 4.856, 9.361], [-0.002, 6.71, 9.363], [0.597, 5.817, 12.606], [3.114, 3.146, 12.606], [3.115, 8.484, 12.606], [0.596, 0.476, 12.606], [3.115, 5.815, 12.737], [0.596, 3.146, 12.74], [0.597, 8.488, 12.74], [3.114, 0.474, 12.738], [1.856, 7.151, 14.512], [4.374, 7.151, 14.512], [4.374, 4.48, 14.512], [1.856, 4.48, 14.512], [4.374, 1.809, 14.511], [1.857, 1.809, 14.512], [4.373, 9.822, 14.511], [1.857, 9.822, 14.511], [0.597, 8.486, 16.401], [3.115, 8.486, 16.424], [3.115, 5.816, 16.401], [0.598, 5.815, 16.424], [0.598, 3.145, 16.401], [3.116, 3.145, 16.423], [3.115, 0.474, 16.402], [0.597, 0.474, 16.423], [4.375, 9.821, 18.318], [4.375, 7.151, 18.317], [1.857, 7.15, 18.318], [1.857, 4.48, 18.317], [4.375, 4.479, 18.317], [4.375, 1.81, 18.318], [1.857, 1.809, 18.317], [1.857, 9.822, 18.318], [0.598, 8.485, 20.229], [3.116, 8.485, 20.214], [3.116, 5.815, 20.229], [0.598, 5.814, 20.214], [0.598, 3.145, 20.229], [3.116, 3.145, 20.214], [3.116, 0.474, 20.229], [0.598, 0.475, 20.214]]}}], "run_times": ["structure search with the learned potential PET-MAD, 4 runs (172 to 260 atoms): 976 to 3,403 s each on 16 vCPUs (AMD EPYC, Intel Xeon).", "r²SCAN relaxation in our DFT code, 2 runs (260 atoms): 921 to 1,764 s each on 16 vCPUs (Intel Xeon).", "r²SCAN single point in our DFT code, 2 runs (260 atoms): 2,386 to 2,641 s each on 16 vCPUs (AMD EPYC, Intel Xeon)."]}